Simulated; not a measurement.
{"title": "On MnCl₂(10-14), one Mn atom takes 1 Br in exchange for the surface's halide", "sort": "ligand exchange", "process": "A model of a step in thermal atomic layer etching. Materials and reagents are varied systematically, so this pair needn't be a known or workable etch.", "surface": "MnCl₂(10-14). The reacting atom is one of the top Mn atoms, chosen for its low coordination. It starts with 5 Cl as neighbours, of which no Cl is terminal.", "notation": "Each energy is that of its equation's right side less the left, so it's negative where energy is released. What isn't in square brackets is a gas.", "series": [{"series": "On chlorides, heavier halides and chlorinated surfaces, a metal atom takes 1 Br in exchange for the surface's halide", "what_changes": "the surface", "here": "MnCl₂(10-14)"}, {"series": "On the (10-14) face of a dichloride of the CdCl₂ type, a metal atom takes 1 Br in exchange for the surface's halide", "what_changes": "the compound", "here": "MnCl₂"}, {"series": "On MnCl₂(10-14), one Mn atom takes 1 of an anionic ligand in exchange for the surface's halide", "what_changes": "the ligand", "here": "Br"}, {"series": "On MnCl₂(10-14), one Mn atom takes one Br after another", "what_changes": "their number", "here": 1}], "method": {"slab": "The slab was cut from the crystal, at r²SCAN+rVV10's lattice, as a stoichiometric and nonpolar one whose ending the learned potential PET-MAD chose. Both its sides were relaxed in r²SCAN+rVV10 before its lowest atoms were held. Its ions start in high spin, all parallel. The searches for lower electronic states keep that order, and no Hubbard U is used. For this record DFT relaxed all but the 18 held atoms of the slab's 72 (Mn₂₄Cl₄₈), in a periodic cell of 13.15 by 13.15 Å at 66° (1.58 nm²) that is 27.5 Å high.", "dft": "Plane-wave PAW DFT in our DFT code, with a cutoff of 570 eV (around which the plane waves fade out), the Γ point alone, Gaussian smearing of 0.02 eV and a dipole correction. Each gas is one molecule in a box, at the same cutoff. Structures were converged on r²SCAN+rVV10's own forces, to 0.03 eV/Å unless a doubt says otherwise, by our optimiser, in which a learned potential only chooses the next point. Each energy is then a single point with a search for lower electronic states, magnetic ones included. The values in HSE06-D3(BJ), rev-vdW-DF2, RPBE and ωB97M-V are such single points on r²SCAN+rVV10's structures, and not those methods' own minima or saddles. RPBE has no dispersion term, so can put a state that dispersion binds, as it does a large adsorbed molecule, far too high.", "search": "Each changed surface was searched with the potential PET-MAD-S 1.6, learned from r²SCAN without spin, with D3(BJ) added, in 144 to 480 relaxations from random starts, short hot dynamics, ligands placed anew and hops of anions. That potential was shown Mg in place of Mn. The lowest forms were then annealed and ranked again by a second learned potential, for further starts. Only forms in which every ligand is whole and bonded to the reacting atom, and no other metal atom has moved by over 1.6 Å, were counted. Those counts include a deeper search, from new starts and with more moves of anions, for the surface without its Mn atom and 2 Cl. The vacancy was also searched without the limit on moves, which gained 0.1 eV at most. Molecules' shapes and spins were searched with the learned potential OrbMol-v2. DFT relaxed the lowest one or few of each, and its own lowest is given. A lower form may exist.", "crystal": "The bulk crystal is MnCl₂ in the space group R-3m, relaxed in r²SCAN+rVV10, with a 7×7×7 mesh of k-points. It starts as a ferromagnet, and its largest moment in μB ends at 4.6 in HSE06-D3(BJ), 4.6 in RPBE, 4.5 in rev-vdW-DF2, 4.6 in r²SCAN+rVV10 and 4.6 in ωB97M-V."}, "known_errors": ["This sort missed our check against the temperatures at which chlorosilanes and TiCl₄ begin to etch fluoride powders, which tests only an order. Over 17 cases, the energy of an atom's whole removal from one flat face in r²SCAN+rVV10 put 28 of 38 like pairs (74%) in the measured order, where the mark was 75% and chance gives 50%. Those cases rest on seven slabs, and no other ligand or sort of surface was tested.", "A search with twice the effort and another seed led DFT to a form of one of the changed surfaces over 0.1 eV lower in 11 of 46 repeated cases (by up to 1.33 eV). Those repeats were made without any deeper search. On halides, slabs with 1.5 to 2.1 times the atoms changed 12 cases' energies by 0.076 eV on average (2.1% of their mean size), and by at most 0.22. VASP, on the same structures and where it found the same total moments, changed 26 cases' energies by 0.035 eV on average (1.3% of their mean size), and by at most 0.18. A finer k-mesh changed 24 cases' energies by 0.007 eV on average (0.2% of their mean size), and by at most 0.08.", "With two or more ligands on the atom, one search alone can miss a far lower form. ", "Molecules and crystals passed our check of the changes between like cases, against measured or tabulated enthalpies, which include the vibrations that these energies lack. r²SCAN+rVV10's mean errors, with their shares of the enthalpies' mean size, were 0.17 eV (5%) for 19 sublimations of halides, 0.10 eV (9%) for 13 gaseous dimers and adducts, 0.31 eV (33%) for 9 gas reactions that each exchange two to four F for Cl (half of it from InF₃ alone) and 0.33 eV (35%) for 4 reactions that form gaseous acetylacetonates. In the first two groups its values mostly lie above the enthalpies. On r²SCAN+rVV10's structures the four shares were 4, 8, 50 and 52% in HSE06-D3(BJ); 11, 10, 39 and 46% in rev-vdW-DF2; 43, 42, 41 and 53% in RPBE; 4, 5, 35 and 24% in ωB97M-V.", "Energies are electronic ones, extrapolated to no smearing, with no zero-point, thermal or entropy terms and no spin–orbit coupling. They hold for this slab and coverage, and the slab's size wasn't varied for this case.", "These are differences between minima. No barrier was calculated, nor any decomposition of the ligands, and each gas is the one written molecule, though some would condense or form larger ones."], "values": [{"quantity": "energy to take up the last ligand from its acid", "definition": "[the starting surface] + HBr → [the surface with 1 Br on its Mn atom and 1 Cl fewer] + HCl", "eV": {"r²SCAN+rVV10": -0.11, "HSE06-D3(BJ)": -0.17, "rev-vdW-DF2": -0.1, "RPBE": -0.06, "ωB97M-V": -0.12}, "agreement": "The 4 methods with dispersion agree on the sign, and span 0.07 eV, or 64% of r²SCAN+rVV10's value. RPBE, without dispersion, has the same sign as r²SCAN+rVV10."}, {"quantity": "energy for the atom to leave with its ligands", "definition": "[the surface with 1 Br on its Mn atom and 1 Cl fewer] → [the surface without its Mn atom and 2 Cl] + MnClBr", "eV": {"r²SCAN+rVV10": 2.82, "HSE06-D3(BJ)": 3.06, "rev-vdW-DF2": 2.32, "RPBE": 1.02, "ωB97M-V": 3.09}, "agreement": "The 4 methods with dispersion agree on the sign, and span 0.77 eV, or 27% of r²SCAN+rVV10's value. RPBE, without dispersion, has the same sign as r²SCAN+rVV10."}, {"quantity": "energy for the atom to leave as its plain halide", "definition": "[the starting surface] → [the surface without its Mn atom and 2 Cl] + MnCl₂", "eV": {"r²SCAN+rVV10": 2.81, "HSE06-D3(BJ)": 3.01, "rev-vdW-DF2": 2.31, "RPBE": 1.07, "ωB97M-V": 3.09}, "agreement": "The 4 methods with dispersion agree on the sign, and span 0.78 eV, or 28% of r²SCAN+rVV10's value. RPBE, without dispersion, has the same sign as r²SCAN+rVV10."}, {"quantity": "energy of the whole removal from this site", "definition": "[the starting surface] + HBr → [the surface without its Mn atom and 2 Cl] + MnClBr + HCl", "eV": {"r²SCAN+rVV10": 2.71, "HSE06-D3(BJ)": 2.88, "rev-vdW-DF2": 2.22, "RPBE": 0.96, "ωB97M-V": 2.97}, "agreement": "The 4 methods with dispersion agree on the sign, and span 0.75 eV, or 28% of r²SCAN+rVV10's value. RPBE, without dispersion, has the same sign as r²SCAN+rVV10."}, {"quantity": "energy of the whole removal from the bulk crystal", "definition": "[one Mn atom's share of the bulk crystal] + HBr → MnClBr + HCl", "eV": {"r²SCAN+rVV10": 2.19, "HSE06-D3(BJ)": 2.28, "rev-vdW-DF2": 1.81, "RPBE": 0.76, "ωB97M-V": 2.35}, "agreement": "The 4 methods with dispersion agree on the sign, and span 0.54 eV, or 25% of r²SCAN+rVV10's value. RPBE, without dispersion, has the same sign as r²SCAN+rVV10."}], "states": {"about": "All of these are r²SCAN+rVV10's, unless a key names another method. An atom's number is its place in the cell, and a bonded neighbour is any atom within about 1.3 times the sum of the covalent radii. Atoms' moments are Hirshfeld's. A slab's gap and edges are those of the whole thin slab at its k-points, surface states and underside included, so they aren't the material's own. Where a molecule has no bound empty level, its LUMO is a state of its box. The dipole is the whole cell's, and is positive where its positive end is on top. Numbers differ from state to state. Positions are those of the reacting atom, its ligands and their bonded neighbours, or of the atoms around a vacancy, with the vacuum along +z.", "each": [{"state": "the starting surface", "formula": "Mn₂₄Cl₄₈", "bonded_neighbours_Å": {"Mn10": "Cl62 2.41, Cl61 2.41, Cl28 2.46, Cl59 2.59, Cl60 2.59"}, "bonds_that_tie_it_to_the_surface_Å": {"Mn10": [2.41, 2.41, 2.46, 2.59, 2.59]}, "bader_charges_e": {"Mn10": 1.41}, "moments_muB": {"cell": 120.0, "Mn10": 4.63, "sizes on the other Mn": "4.61 to 4.63"}, "gap_eV": {"r²SCAN+rVV10": 2.5, "HSE06-D3(BJ)": 4.2}, "band_edges_from_the_vacuum_eV": {"r²SCAN+rVV10": {"highest_filled": -6.2, "lowest_empty": -3.71}, "HSE06-D3(BJ)": {"highest_filled": -7.09, "lowest_empty": -2.89}}, "dipole_e_Å": 0.0, "positions_Å": "Mn10 12.88 0.41 13.81; Cl28 13.06 0.14 11.37; Cl59 15.41 -0.12 13.95; Cl60 12.34 -2.12 13.95; Cl61 13.61 2.65 14.31; Cl62 10.54 0.65 14.31"}, {"state": "the surface with 1 Br on its Mn atom and 1 Cl fewer", "formula": "Mn₂₄BrCl₄₇", "other_starts_relaxed_by_dft_lie_higher_by_eV": [0.0, 0.09], "bonded_neighbours_Å": {"Mn10": "Cl61 2.40, Cl60 2.41, Cl28 2.46, Cl59 2.61, Br72 2.71"}, "bonds_that_tie_it_to_the_surface_Å": {"Mn10": [2.4, 2.41, 2.46, 2.61]}, "ligands'_bonds_to_metal_atoms_Å": ["Br: Br72–Mn10 2.71, Br72–Mn22 2.71, Br72–Mn23 2.68"], "rise_from_its_starting_place_Å": 0.02, "bader_charges_e": {"Mn10": 1.39, "Br72": -0.65}, "moments_muB": {"cell": 120.0, "Mn10": 4.63, "Br72": 0.19, "sizes on the other Mn": "4.61 to 4.63"}, "gap_eV": {"r²SCAN+rVV10": 2.47, "HSE06-D3(BJ)": 4.16}, "band_edges_from_the_vacuum_eV": {"r²SCAN+rVV10": {"highest_filled": -6.18, "lowest_empty": -3.71}, "HSE06-D3(BJ)": {"highest_filled": -7.06, "lowest_empty": -2.89}}, "dipole_e_Å": -0.01, "positions_Å": "Mn10 12.85 0.42 13.83; Mn22 15.95 2.45 13.83; Mn23 15.57 -0.35 11.47; Cl28 13.07 0.13 11.39; Cl59 12.31 -2.13 13.96; Cl60 13.58 2.68 14.23; Cl61 10.51 0.65 14.33; Br72 15.47 -0.20 14.14"}, {"state": "HBr", "formula": "HBr", "bonded_neighbours_Å": {"H1": "Br2 1.42"}, "bader_charges_e": {"H1": 0.13, "Br2": -0.13}}, {"state": "HCl", "formula": "HCl", "bonded_neighbours_Å": {"H1": "Cl2 1.28"}, "bader_charges_e": {"H1": 0.29, "Cl2": -0.29}}, {"state": "the surface without its Mn atom and 2 Cl", "formula": "Mn₂₃Cl₄₆", "bonded_neighbours_Å": {"Cl27": "Mn22 2.41, Mn23 2.41", "Cl58": "Mn21 2.30, Mn22 2.53", "Cl59": "Mn14 2.30, Mn23 2.53", "Mn22": "Cl27 2.41, Cl58 2.53, Cl52 2.53, Cl57 2.61, Cl48 2.61, Cl46 2.66", "Mn23": "Cl27 2.41, Cl59 2.53, Cl52 2.53, Cl44 2.61, Cl55 2.61, Cl50 2.66", "Mn21": "Cl58 2.30, Cl63 2.35, Cl57 2.43, Cl56 2.44", "Mn14": "Cl59 2.30, Cl60 2.35, Cl44 2.43, Cl45 2.44"}, "moments_muB": {"cell": 115.0, "sizes on the other Mn": "4.60 to 4.63"}, "gap_eV": {"r²SCAN+rVV10": 2.47, "HSE06-D3(BJ)": 4.17}, "dipole_e_Å": 0.17, "positions_Å": "Mn14 9.83 -2.12 13.86; Mn21 16.43 2.19 13.86; Mn22 15.44 -0.28 11.58; Mn23 12.49 -2.21 11.58; Cl27 13.07 0.13 11.41; Cl58 15.49 0.10 14.08; Cl59 12.12 -2.10 14.08"}, {"state": "MnClBr", "formula": "MnBrCl", "bonded_neighbours_Å": {"Mn1": "Cl2 2.16, Br3 2.30"}, "bader_charges_e": {"Mn1": 1.26, "Cl2": -0.65, "Br3": -0.61}, "moments_muB": {"molecule": 5.0, "Mn1": 4.76, "Cl2": 0.13, "Br3": 0.11}, "homo_lumo_gap_eV": {"r²SCAN+rVV10": 3.51, "HSE06-D3(BJ)": 4.52}, "positions_Å": "Mn1 8.01 8.06 8.04; Cl2 8.11 9.85 9.25; Br3 7.90 6.15 6.75"}, {"state": "MnCl₂", "formula": "MnCl₂", "bonded_neighbours_Å": {"Mn1": "Cl2 2.16, Cl3 2.16"}, "bader_charges_e": {"Mn1": 1.31, "Cl3": -0.66}, "moments_muB": {"molecule": 5.0, "Mn1": 4.75, "Cl2": 0.13, "Cl3": 0.13}}]}, "run_times": ["r²SCAN+rVV10 relaxation in our DFT code, with the learned potential PET-MAD choosing the steps, 6 runs (69 to 72 atoms): 179 to 399 s each on 16 vCPUs (AMD EPYC, Intel Xeon).", "r²SCAN+rVV10 single point in our DFT code, with a search for lower electronic states, 6 runs (69 to 72 atoms): 123 to 309 s each on 16 vCPUs (AMD EPYC, Intel Xeon 6975P-C).", "search for low forms with the learned potential PET-MAD and D3(BJ), 5 runs (69 to 72 atoms): 584 to 1,474 s each on 16 vCPUs (AMD EPYC, Intel Xeon).", "search for low forms with the learned potential PET-MAD and D3(BJ) (72 atoms): 858 s on 32 vCPUs (AMD EPYC).", "rev-vdW-DF2 single point in our DFT code, with a search for lower electronic states, 4 runs (69 to 72 atoms): 45 to 65 s each on 16 vCPUs (AMD EPYC).", "RPBE single point in our DFT code, with a search for lower electronic states, 4 runs (69 to 72 atoms): 33 to 61 s each on 16 vCPUs (AMD EPYC).", "HSE06-D3(BJ) single point in our DFT code, with a search for lower electronic states, 3 runs (69 to 72 atoms): 20 to 24 s each on one H200.", "ωB97M-V single point in our DFT code, with a search for lower electronic states, 2 runs (69 to 72 atoms): 53 to 66 s each on one H200.", "anneals by molecular dynamics, and relaxations with a learned potential, and not DFT, 3 runs (69 to 72 atoms): 24 to 120 s each on one shared H100.", "HSE06-D3(BJ) single point in our DFT code, with a search for lower electronic states (72 atoms): 1,339 s on 16 vCPUs (AMD EPYC 9755).", "ωB97M-V single point in our DFT code, with a search for lower electronic states (72 atoms): 3,110 s on 16 vCPUs (Intel Xeon).", "search for a molecule's low forms with the learned potential OrbMol-v2, 4 runs (2 to 3 atoms): 9 to 31 s each on 8 vCPUs (AMD EPYC, Intel Xeon).", "r²SCAN+rVV10 relaxation of a molecule in our DFT code, with the learned potential OrbMol-v2 choosing the steps, 4 runs (2 to 3 atoms): 13 to 86 s each on 16 vCPUs (AMD EPYC).", "r²SCAN+rVV10 single point of a molecule in our DFT code, with a search for lower electronic states, 4 runs (2 to 3 atoms): 36 to 155 s each on 8 vCPUs (AMD EPYC, AMD EPYC 9755).", "rev-vdW-DF2 single point of a molecule in our DFT code, with a search for lower electronic states, 4 runs (2 to 3 atoms): 19 to 83 s each on 8 vCPUs (AMD EPYC, AMD EPYC 9755).", "RPBE single point of a molecule in our DFT code, with a search for lower electronic states, 4 runs (2 to 3 atoms): 9 to 43 s each on 8 vCPUs (AMD EPYC).", "HSE06-D3(BJ) single point of a molecule in our DFT code, with a search for lower electronic states, 2 runs (2 atoms): 17 to 21 s each on 8 vCPUs (AMD EPYC).", "ωB97M-V single point of a molecule in our DFT code, with a search for lower electronic states, 2 runs (2 atoms): 59 to 60 s each on 8 vCPUs (AMD EPYC).", "ωB97M-V single point in our DFT code, with a search for lower electronic states (69 atoms): 72 s on one H100.", "HSE06-D3(BJ) single point of a molecule in our DFT code, with a search for lower electronic states (3 atoms): 29 s on 16 vCPUs (AMD EPYC).", "ωB97M-V single point of a molecule in our DFT code, with a search for lower electronic states (3 atoms): 166 s on 16 vCPUs (Intel Xeon).", "HSE06-D3(BJ) single point of a molecule in our DFT code, with a search for lower electronic states (3 atoms): 15 s on one H200.", "ωB97M-V single point of a molecule in our DFT code, with a search for lower electronic states (3 atoms): 23 s on one H200.", "r²SCAN+rVV10 single point of the bulk crystal in our DFT code, with a search for lower electronic states (3 atoms): 7 s on 16 vCPUs (AMD EPYC).", "rev-vdW-DF2 single point of the bulk crystal in our DFT code, with a search for lower electronic states (3 atoms): 6 s on 16 vCPUs (AMD EPYC).", "RPBE single point of the bulk crystal in our DFT code, with a search for lower electronic states (3 atoms): 6 s on 16 vCPUs (AMD EPYC).", "HSE06-D3(BJ) single point of the bulk crystal in our DFT code, with a search for lower electronic states (3 atoms): 14 s on one H100.", "ωB97M-V single point of the bulk crystal in our DFT code, with a search for lower electronic states (3 atoms): 23 s on one H200."]}